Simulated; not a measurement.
{"formula": "Cu2CdGeSe2S2", "space_group": "Fmm2", "property": "spin–orbit splittings at the band edges", "method": {"name": "r²SCAN with spin–orbit coupling", "program": "dft", "known_error": "In our tests on 11 semiconductors with no atom heavier than tellurium, r²SCAN's split-off energies were typically 5% under the measured ones (in Carrier and Wei, arXiv:cond-mat/0403409), while its gaps are usually too narrow, and its spin splittings have had only one test against measurement (Sakano et al., arXiv:1205.3005)."}, "notes": ["The bands, and so the gap, were made self-consistent with spin–orbit coupling, with no atom moved.", "Coordinates of k are in the reciprocal axes of the conventional cell.", "The remaining notes are on the crystal's structure and ground state.", "r²SCAN puts Cu's and Ag's filled d levels too high, so such a compound's gap is typically 0.6 to 1.1 eV too narrow, and can close."], "caution": "Some of these results are doubtful; see the notes after them.", "values": {"r²SCAN_gap_without_the_coupling_eV": 0.48, "r²SCAN_gap_with_the_coupling_eV": 0.46, "valence_top_at": "near k = (0.02, 0.01, 0)", "conduction_bottom_at": "near k = (0, 0.01, 0)", "valence_spin_splitting_meV": 17, "valence_spin_splitting_coefficient_α_eV_Å": 0.63, "conduction_spin_splitting_meV": 8, "conduction_spin_splitting_coefficient_α_eV_Å": 0.49}, "structure": {"cell": {"a": 7.944, "b": 7.976, "c": 10.792}, "sites": [["Cu", "8b", 0.25, 0.25, 0], ["Cd", "4a", 0, 0, 0.228], ["Ge", "4a", 0, 0, 0.7329], ["Se", "8c", 0, 0.2324, 0.8714], ["S", "8d", 0.2248, 0, 0.6024]], "relaxed_in": "r²SCAN", "starting_structure": "a calculated one from the Open Quantum Materials Database"}, "ground_state": {"method": "r²SCAN", "program": "dft", "energy_above_hull_meV_per_atom": 16, "magnetic_order": "none"}, "notes_on_the_results": {"notes": ["r²SCAN's gap with the coupling, 0.46 eV, is well under HSE06's with spin–orbit coupling, 1.20, which can make the spin splittings many times too large.", "Without the coupling, the valence edge at Γ has three levels within 68 meV. With it, the second pair of levels there lies 55 meV lower than the first, and the third 89 meV lower. The closest fit to one threefold level has a split-off energy of 52 meV, with the reverse of the coupling's sign in p orbitals. That doesn't count as a value, since unrelated levels can fit an energy so far under their spread by chance.", "Without the coupling, the conduction edge isn't a threefold level that lies clear of the other bands, so it gets no split-off energy.", "Spins at the valence edge: the band's two branches lie 17 meV apart. The edge lies 0.016 Å⁻¹ from Γ, where time reversal makes them meet, and 3.7 meV higher than the band there. Near Γ they part by 2αk, with a linear coefficient α of 0.63 eV Å along [1 0 0], 0.21 along [0 1 0], and next to nothing at right angles to both. The spins keep mostly to one axis, along [0 1 0]. Their component along it makes up 94% of their squared length, with each direction of k weighted by its splitting squared. By the same measure, Rashba's pattern makes up 74%. But the spin–orbit field that splits the branches keeps less to one axis than the spins do, since they follow it more fully along some axes than along others. The field's share, which is the largest α² over the sum of α² along α's three principal axes, is 90%, and counts as the overall share.", "Spins at the conduction edge: the band's two branches lie 8.1 meV apart. The edge lies 0.009 Å⁻¹ from Γ, where time reversal makes them meet, and 1.0 meV lower than the band there. Near Γ they part by 2αk, with a linear coefficient α of 0.49 eV Å along [0 1 0], 0.27 along [1 0 0], and next to nothing at right angles to both. The spins circle round the point at right angles to k, in Rashba's pattern. Their component along any one axis makes up at most 76% of their squared length, with each direction of k weighted by its splitting squared. By the same measure, Rashba's pattern makes up 92%."]}, "run_times": {"this_property": ["r²SCAN+SOC single point with band energies (8 atoms, 96 k-points, with a search for the band edges over many further k-points): 34 s on 16 vCPUs (Intel Xeon)."]}}